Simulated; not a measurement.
{"formula": "V2FeCoP2", "space_group": "Pmc2_1", "property": "orbital make-up of the electronic states", "method": {"name": "r²SCAN, with Löwdin's projections of the states", "program": "our DFT code", "known_error": "In our tests on 61 crystals, our DFT code and VASP agreed within 0.05 eV on a centre and 1 point on a share nine times in ten, but another choice of orbitals often changes a share by 10 to 60% of itself, and typically moves a centre by 0.1 eV, or by 0.3 for an early metal's d and 0.7 for a metal's p."}, "notes": ["Our DFT code projects the states on free atoms' orbitals, made orthogonal by Löwdin's method, and our own script averages over energy, so counts and shares are approximate.", "A shell's centre is the mean energy of the middle 80% of its filled states, over all its element's atoms, and its marks are the means around their 10% and 90% points. Its count includes its share of the bonds, so a formally empty shell has one too.", "Energies are from the Fermi level, and states are counted down to −12 eV, or −17 for V 3d and P 3p. A shell may have gaps between its marks, so its centre is a mean and needn't be a level. Weight in a distant band can pull a mark far out, and the centre too.", "Densities of states are of both spins, and are converged to about 5%, except beside narrow peaks and in dips. Those at the Fermi level are averaged over about 0.1 eV, so beside a steep edge they take in its tail.", "The rest of the states lies in shells that aren't named, such as most elements' outer s, or in no orbital, as between the atoms. Most metals' empty p shells aren't projected on, so their neighbours' counts and shares take in part of that weight.", "The remaining notes are on the crystal's structure and ground state.", "r²SCAN puts the magnetic metals Cr, Fe and Co too low in energy beside many of their compounds, so one that has been made can seem unstable, most of all where that element is among its competing phases.", "r²SCAN can give a metal moments that are too large, or that the real one lacks, and can choose the wrong order."], "structure": {"cell": {"a": 3.492, "b": 6.631, "c": 5.846}, "sites": [["V", "2a", 0, 0.078, 0], ["V", "2b", 0.5, 0.4258, 0.0522], ["Fe", "2a", 0, 0.31, 0.3884], ["Co", "2b", 0.5, 0.1869, 0.6715], ["P", "2a", 0, 0.374, 0.7594], ["P", "2b", 0.5, 0.1276, 0.2961]], "relaxed_in": "r²SCAN", "starting_structure": "a guess, made by putting other elements into another crystal's structure, and relaxing or resizing it with learned potentials"}, "values": {"filled_shells": {"V 3d": {"electrons_per_atom": 4.1, "centre_eV": -2.43, "lower_mark_eV": -6.2, "upper_mark_eV": -0.5}, "Fe 3d": {"electrons_per_atom": 7.0, "centre_eV": -2.34, "lower_mark_eV": -5.3, "upper_mark_eV": -0.8}, "Co 3d": {"electrons_per_atom": 7.9, "centre_eV": -2.55, "lower_mark_eV": -5.2, "upper_mark_eV": -1.0}, "P 3p": {"electrons_per_atom": 3.7, "centre_eV": -5.72, "lower_mark_eV": -7.5, "upper_mark_eV": -3.4}}, "states_at_the_fermi_level_per_eV_per_atom": 0.29, "mean_states_per_eV_per_atom_in_ranges_from_the_fermi_level": {"−1.5 to 0 eV": 0.84, "−0.3 to 0 eV": 0.46, "0 to 0.3 eV": 0.83, "0 to 1.5 eV": 1.0}, "shares_at_the_fermi_level_percent": {"V 3d": 61, "Fe 3d": 21, "Co 3d": 11, "P 3p": 3, "the rest": 4}, "states_at_the_fermi_level_per_eV_per_atom_of_its_element": {"V 3d": 0.53, "Fe 3d": 0.36, "Co 3d": 0.2, "P 3p": 0.022}}, "ground_state": {"method": "r²SCAN", "program": "our DFT code", "energy_above_hull_meV_per_atom": 2, "magnetic_order": "antiferromagnetic"}, "notes_on_the_results": {"notes": ["Within 1.5 eV of the Fermi level the density of states, per eV and atom and averaged over about 0.1 eV, is highest (1.39) at +0.85 eV. Within 1.5 eV of the Fermi level it is lowest (0.27) at −0.05 eV."]}, "run_times": {"this_property": ["Our DFT code, r²SCAN single point with density of states (24 atoms, 6×6×6 k-mesh, 11×11×11 k-mesh for the density of states, spin-polarised): 4.5 min on 16 vCPUs (AMD EPYC)."]}}